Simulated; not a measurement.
{"formula": "ZnInSn", "space_group": "P-1", "property": "Bader charges", "method": {"name": "r²SCAN, with Bader's analysis of the density", "program": "our DFT code", "known_error": "In our tests on over 100 crystals, our DFT code's and VASP's mean charges of an element differed by 0.01 e in the median, and by about 0.3 e at most, in perchlorates, where our DFT code's match a calculation with all the electrons."}, "notes": ["A Bader charge is not an oxidation state: in a salt it's usually smaller, and in an alloy it also counts how the atoms share the space.", "Our own script averages the atoms' charges, and gives any maximum of the density on a bond between two like atoms of a non-metal or metalloid to those atoms.", "Electrons between the atoms, as in an electride, count as an atom's unless the density has a maximum there.", "The values leave out spin–orbit coupling.", "The remaining notes are on the crystal's structure and ground state.", "The crystal's structure is within 0.1 Å of space group C2/m.", "r²SCAN puts grey tin, the reference for Sn, about 0.1 eV per atom too far below white tin, the metal (against the real difference in Mehl et al., arXiv:2010.07168). So a metal's formation energy can be about 0.1 eV too high for each Sn atom, as our fit to measured intermetallics also finds, with a wide scatter. That changes its energy above the hull only where elemental Sn is a competing phase."], "structure": {"cell": {"a": 4.168, "b": 5.587, "c": 6.587, "alpha": 73.06, "beta": 71.44, "gamma": 89.75}, "sites": [["Zn", "2i", 0.2237, 0.3526, 0.0551], ["In", "2i", 0.4445, 0.7177, 0.6088], ["Sn", "2i", 0.147, 0.8242, 0.2026]], "relaxed_in": "r²SCAN", "starting_structure": "a calculated one from the Alexandria database"}, "values": {"mean_charges_e": {"Zn": -0.14, "In": 0.1, "Sn": 0.03}, "mean_basin_volumes_Å3": {"Zn": 17.1, "In": 24.8, "Sn": 27.3}}, "ground_state": {"method": "r²SCAN", "program": "our DFT code", "energy_above_hull_meV_per_atom": 108, "magnetic_order": "none"}, "run_times": {"this_property": ["Our DFT code, r²SCAN single point with Bader charges (6 atoms, 672 k-points): 13 s on 16 vCPUs (AMD EPYC)."]}}